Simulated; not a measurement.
{"formula": "PrDyYb2S6", "space_group": "P2_1/m", "property": "magnetic moments under pressure", "method": {"name": "r²SCAN+rVV10, from cells of slightly less and more volume with the shape and atoms relaxed, at 0 K", "program": "our DFT code", "known_error": "In our tests of r²SCAN on three strongly magnetic metals, the net moment's fall with pressure was within 12% of the measured one in two of them, but three times too small in YFe₂, and in 29 crystals whose d ln m/d ln V was 1 or more, another meta-GGA found no magnetic order in half, and typically differed by a factor of two in the rest; none of those tests used our PAW files with 4f in the core."}, "notes": ["The values leave out spin–orbit coupling.", "The remaining notes are on the crystal's structure and ground state.", "Pr and Dy are calculated as trivalent, with their 4f electrons held in the core, so those moments and levels are left out. Their PAW files are pslibrary's, regenerated with an added f projector that was set by agreement with VASP.", "r²SCAN binds trivalent Yb too weakly, by about 0.6 eV for each Yb atom beyond its usual error, and divalent YbCl₂ by 0.4, in our tests against measurement. It also puts Yb's filled 4f levels too high, which narrows the gap of a compound of divalent Yb or closes it.", "The ground state's values with spin–orbit coupling are our DFT code's without it, plus the changes that VASP finds in r²SCAN, since our DFT code can't add it with our PAW files that hold 4f electrons in the core.", "r²SCAN+rVV10 can give a metal moments that are too large, or that the real one lacks, and can choose the wrong order."], "caution": "Some of these results are doubtful; see the notes after them.", "structure": {"cell": {"a": 10.884, "b": 3.967, "c": 11.261, "beta": 108.55}, "sites": [["Pr", "2e", 0.0535, 0.25, 0.1984], ["Dy", "2e", 0.6807, 0.25, 0.004], ["Yb", "2e", 0.1611, 0.25, 0.5843], ["Yb", "2e", 0.4454, 0.25, 0.3354], ["S", "2e", 0.1182, 0.25, 0.9614], ["S", "2e", 0.393, 0.25, 0.5548], ["S", "2e", 0.4784, 0.25, 0.1126], ["S", "2e", 0.7314, 0.25, 0.771], ["S", "2e", 0.8041, 0.25, 0.2549], ["S", "2e", 0.9176, 0.25, 0.5943]], "relaxed_in": "r²SCAN+rVV10", "starting_structure": "a calculated one from the Materials Project"}, "values": {"log_moment_slope_with_log_volume": -0.2, "hydrostatic_bulk_modulus_GPa": 76.7}, "ground_state": {"method": "r²SCAN+rVV10", "program": "our DFT code", "energy_above_hull_meV_per_atom": 27, "magnetic_order_without_the_4f_moments_of_Pr_and_Dy": "antiferromagnetic", "kind_of_order_is_decided_in_this_method": false}, "notes_on_the_results": {"notes": ["With 2% less and more volume (steps of 0.02 in ln V), and the shape and atoms relaxed, in the same magnetic order, the pressure changes by +1.60 and −1.47 GPa, which is a bulk modulus of 76.7 GPa. Each 1% of volume changes a by 0.35%, b by 0.36% and c by 0.26%, and the angles too.", "The integral of the spin density's size, which is 0.17 μB per atom, changes by +0.37% when squeezed and by −0.44% when stretched, so d ln m/d ln V is −0.20.", "Its elastic constants didn't settle whether the structure is mechanically stable, and these results are for it with its symmetry kept.", "The remaining notes are on the crystal's structure and ground state.", "The crystal's relaxation moved far from the starting structure.", "The magnetic order is undecided, since the lowest states are too close to rank with confidence.", "With an open 4f shell on Yb, the crystal may really have a gap: in our tests r²SCAN left none in NaYbS₂, to which HSE06 gave 2.2 eV."]}, "run_times": {"this_property": ["Our DFT code, r²SCAN+rVV10 relaxation in a fixed cell, with its SCF unconverged, 5 runs (20 atoms, 210 k-points, spin-polarised): 7.4 to 20 min each on 16 vCPUs, summing to 72 min.", "Our DFT code, r²SCAN+rVV10 relaxation in a fixed cell, 5 runs (20 atoms, 210 k-points, spin-polarised): from 15 min (3 steps) to 57 min (5 steps) on 32 vCPUs, summing to 2.9 h.", "Our DFT code, r²SCAN+rVV10 relaxation in a fixed cell, 2 runs (20 atoms, 210 k-points, spin-polarised, 5 steps): 25 to 44 min each on 16 vCPUs.", "Together these used 132 vCPU-hours."]}}